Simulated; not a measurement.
{"formula": "Hf2MoCo", "space_group": "P4/mmm", "property": "magnetocrystalline anisotropy and orbital moments", "method": {"name": "r²SCAN with spin–orbit coupling, in the projected form, by second variation, summed by tetrahedra", "program": "dft", "known_error": "On 20 ferromagnetic metals in our tests, given their measured structures and orders, it had the measured easy direction for 16 and the anisotropy constant within a factor of two for 10, but another order can reverse its sign. r²SCAN has no unique form for spins that can tilt. On 60 random magnets with small cells, in the DFT code but with smearing, older PAW data and coarser k-meshes, the spin–orbit part in its multicollinear form, which we trust less, differed from the projected form's by a median of 21%, and had the other sign for 6. In the projected form, second variation came within 10% of self-consistent runs for 56 of the 58 of those that had both."}, "notes": ["With so heavy an element, second variation can be a third off a self-consistent result.", "The anisotropy is for 0 K, and includes the dipolar energy. We haven't tested the orbital moments against measurements.", "The remaining notes are on the crystal's structure and ground state.", "r²SCAN puts the magnetic metals Cr, Fe and Co too low in energy beside many of their compounds, so one that has been made can seem unstable, most of all where that element is among its competing phases.", "r²SCAN can give a metal moments that are too large, or that the real one lacks, and can choose the wrong order."], "structure": {"cell": {"a": 3.245, "c": 6.473}, "sites": [["Hf", "2g", 0, 0, 0.2558], ["Mo", "1c", 0.5, 0.5, 0], ["Co", "1d", 0.5, 0.5, 0.5]], "relaxed_in": "r²SCAN", "starting_structure": "a calculated one from the Alexandria database"}, "values": {"anisotropy_constant_MJ_per_m3": 0.59, "anisotropy_energy_meV_per_magnetic_atom": 0.25, "easy_axis": "c", "direction_is_clear_of_the_k_point_error": true, "orbital_moments_μB": {"spins along c": {"Hf": -0.01, "Co": 0.066}, "spins along a": {"Hf": -0.013, "Co": 0.066}}}, "ground_state": {"method": "r²SCAN", "program": "dft", "energy_above_hull_meV_per_atom": 89, "magnetic_order": "antiferromagnetic"}, "notes_on_the_results": {"notes": ["In the calculated order, spins are parallel out to 4.59 Å, and opposed in all of the Co–Co pairs at 6.47 Å and in none at 6.49 Å. The real crystal's pattern can be another.", "Spin–orbit coupling is added to the collinear state by second variation. In r²SCAN the spin moments within atomic spheres are Hf ±0.12, Co ±1.31 μB.", "The easy axis is c. Spins at right angles to it, along a, cost 0.249 meV per magnetic atom more, so K = 0.59 MJ/m³, to within about 0.14 from the k-points and how they are summed.", "In meV per magnetic atom, the energy along a less that along c is made of +0.285 from spin–orbit coupling in second variation with smearing, −0.029 from removing the smearing and −0.007 from the dipolar fields between the atoms (without a sample's shape). Half the change in each element's spin–orbit energy is Hf +0.333, Mo −0.069, Co −0.029. That splits what two elements cause together equally between them, and would add up to the first part if second order were exact.", "Orbital moments are means over a site's atoms, projected on orthogonalised (Löwdin) atomic orbitals, in second variation, and positive where parallel to the atom's spin.", "The dipolar part is summed over the spin density of the run without spin–orbit coupling. It leaves out each atom's field on itself, taking an atom to be all the points that lie nearest to it. With touching spheres as the atoms, it would be −0.006 meV per magnetic atom, in place of −0.007.", "In its projected form, r²SCAN sees the spin density only along the direction that is being tested, so a tilt of the spins away from that direction has no exchange field.", "The finest k-mesh has 7,776 points. The directions' energies are summed on it by tetrahedra, which have no smearing but converge more slowly with the k-mesh. The density, the spin and orbital moments and the elements' shares have a Gaussian smearing of 0.1 eV. The PAW data and the cutoff, of 561 eV, are the defaults of the DFT code."]}, "run_times": {"this_property": ["r²SCAN single point (8 atoms, 288 k-points, spin-polarised): 26 s on 4 vCPUs (Intel Xeon).", "NumPy and SciPy, dipolar sum over the spin density: 4 s on 4 vCPUs (Intel Xeon).", "r²SCAN single point with force-theorem magnetic anisotropy, continued from the converged state, 2 runs (8 atoms, 288 k-points, spin-polarised): 4.2 min (2,304-point k-mesh for the non-self-consistent bands) and 8.2 min (7,776-point k-mesh for the non-self-consistent bands) on 4 vCPUs (Intel Xeon).", "Together these used 52 vCPU-minutes."]}}